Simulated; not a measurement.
{"formula": "V2Ni3Si", "space_group": "P6_3/mmc", "property": "magnetic ground state among collinear orders", "method": {"name": "r²SCAN", "program": "dft", "known_error": "On metals of V to Ni other than oxides and halides in our tests, it told rightly whether a magnet has a net moment or is an antiferromagnet in 82 of 96, made strong magnets' net moments 14% too large on average, and gave moments to 13 of 22 that have no magnetic order. Its competing phases and elements may have used any of our builds. Put on one zero, their energies agreed within 0.13 meV per atom in nine of ten, but about one magnetic run in fifty ended in another state."}, "notes": ["The moments are spins alone, and a site's is that within a sphere whose radius is about 0.4 of its atom's shortest bond.", "The polarisation is averaged over about 0.1 eV.", "Moments that are too large can reverse the polarisation's sign, as they do in iron.", "In our tests r²SCAN made most magnetic metals' net moments too large, a few by over half. A weak moment can be several times too large, and even a large one may not be real."], "caution": "Some of these results are doubtful; see the notes after them.", "values": {"magnetic_order": "ferromagnetic", "kind_of_order_is_decided_in_this_method": true, "net_moment_μB_per_formula_unit": 3.87, "magnetisation_T": 0.64, "site_moments_μB": {"V": 1.28, "Ni": 0.4, "Si": -0.06}, "spin_polarisation_at_fermi_level_percent": 2, "list_of_orders": [{"order": "parallel spins", "energy_meV_per_magnetic_atom": 0}, {"order": "spins opposed in none of the V–V pairs at 2.66 Å, half at 2.89 Å and half at 5.53 Å", "energy_meV_per_magnetic_atom": 14.0}, {"order": "spins opposed in none of the V–V pairs at 2.66 Å, all at 2.89 Å and all at 5.53 Å", "energy_meV_per_magnetic_atom": 25}, {"order": "spins opposed in none of the V–V pairs at 2.66 Å, 1/3 at 2.89 Å and all at 5.53 Å", "energy_meV_per_magnetic_atom": 66}, {"order": "spins opposed in all of the V–V pairs at 2.66 Å, none at 2.89 Å and none at 5.53 Å", "energy_meV_per_magnetic_atom": 86}]}, "structure": {"cell": {"a": 4.711, "c": 7.283}, "sites": [["V", "4f", "1/3", "2/3", 0.0673], ["Ni", "6h", 0.8297, 0.6594, 0.25], ["Si", "2a", 0, 0, 0]], "relaxed_in": "r²SCAN", "starting_structure": "a calculated one from the Alexandria database"}, "ground_state": {"method": "r²SCAN", "program": "dft", "energy_above_hull_meV_per_atom": 0}, "notes_on_the_results": {"notes": ["By their coarse meshes of k-points, the list's energies can be several meV off.", "This is the lowest state found from 12 collinear starts. The list's distances and energies, per V, are from rougher runs with fewer k-points, on the structure relaxed from parallel spins. With the two compared states relaxed and with the full k-points, the best other state lies 9.9 meV per V higher. The list leaves out further states, from +68 up."]}}